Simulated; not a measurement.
{"formula": "ScW3B4", "space_group": "Pmm2", "property": "electric field gradients and quadrupole couplings", "method": {"name": "r²SCAN", "program": "dft", "known_error": "In our tests on 74 crystals, 83 quadrupole couplings of various elements lay typically 10% from the measured ones, and within 25% four times in five, though small ones can be far off."}, "notes": ["The gradients are for atoms at rest. Vzz is the tensor's principal value of largest size. A coupling is the size of eQVzz/h, for the isotope's tabulated quadrupole moment Q (Stone, IAEA, INDC(NDS)-0833, 2021). A site's number counts its element's sites in the structure's order.", "Spin–orbit coupling is left out, which can move the gradients at and beside W. In our tests it moved some heavy elements' by next to nothing, and Bi's in Bi₂Se₃ by over half.", "We haven't compared a gradient at W1, W2 and W3 with measurement, so the known error doesn't cover it."], "caution": "Some of these results are doubtful; see the notes after them.", "structure": {"cell": {"a": 3.109, "b": 3.224, "c": 8.597}, "sites": [["Sc", "1a", 0, 0, 0], ["W", "1b", 0, 0.5, 0.5005], ["W", "1c", 0.5, 0, 0.7013], ["W", "1d", 0.5, 0.5, 0.2194], ["B", "1a", 0, 0, 0.295], ["B", "1b", 0, 0.5, 0.7855], ["B", "1c", 0.5, 0, 0.4159], ["B", "1d", 0.5, 0.5, 0.8963]], "relaxed_in": "r²SCAN", "starting_structure": "a calculated one, made by putting other elements into a structure from the Materials Project or the Crystallography Open Database and relaxing it with the learned potential PET-OMat"}, "values": {"sites": {"Sc": {"Vzz_1e21_V_per_m2": -0.19, "asymmetry": 0.34, "isotope": "45Sc", "quadrupole_coupling_size_MHz": 0.991, "highest_NQR_line_MHz": 0.21}, "W1": {"Vzz_1e21_V_per_m2": 10.4, "asymmetry": 0.98}, "W2": {"Vzz_1e21_V_per_m2": -10.2, "asymmetry": 0.75}, "W3": {"Vzz_1e21_V_per_m2": -5.96, "asymmetry": 0.1}, "B1": {"Vzz_1e21_V_per_m2": -0.18, "asymmetry": 0.16, "Vzz_axis": "along b", "isotope": "11B", "quadrupole_coupling_size_MHz": 0.18, "highest_NQR_line_MHz": 0.09}, "B2": {"Vzz_1e21_V_per_m2": 0.05, "asymmetry": 0.75, "Vzz_axis": "along a", "isotope": "11B", "quadrupole_coupling_size_MHz": 0.046, "highest_NQR_line_MHz": 0.025}, "B3": {"Vzz_1e21_V_per_m2": -0.3, "asymmetry": 0.91, "Vzz_axis": "along b", "isotope": "11B", "quadrupole_coupling_size_MHz": 0.297, "highest_NQR_line_MHz": 0.168}, "B4": {"Vzz_1e21_V_per_m2": 0.43, "asymmetry": 0.71, "Vzz_axis": "along c", "isotope": "11B", "quadrupole_coupling_size_MHz": 0.421, "highest_NQR_line_MHz": 0.228}}}, "ground_state": {"method": "r²SCAN", "program": "dft", "energy_above_hull_meV_per_atom": 66, "magnetic_order": "none"}, "notes_on_the_results": {"notes": ["By Löwdin's projections, B1's p orbital along the axis of Vzz holds 0.94 electrons, and the two across it 0.87 each on average; B3's p orbital along the axis of Vzz holds 0.94 electrons, and the two across it 0.86 each on average; B4's p orbital along the axis of Vzz holds 0.93 electrons, and the two across it 0.90 each on average. These counts move charge from anions to cations, so they compare only between sites with like neighbours, and to about 0.03 electron. In our tests an imbalance of under 0.2 electron followed the gradient poorly.", "At Sc, W1, W2 and W3, a coarser mesh of k-points may change the gradient by up to a quarter, or by 0.04 × 10²¹ V/m² where it is small.", "Where the asymmetry is near 1, Vzz's sign and axis say little."]}, "run_times": {"this_property": ["r²SCAN single point with electric field gradients, 2 runs (8 atoms): 14 s (2,100 k-points) and 20 s (4,522 k-points) on 16 vCPUs (AMD EPYC).", "r²SCAN single point (8 atoms, 968 k-points): 28 s on 4 vCPUs (AMD EPYC).", "Together these used 11 vCPU-minutes."]}}